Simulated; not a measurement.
{"formula": "In3AlSb4", "space_group": "P-43m", "property": "self-trapping of a carrier as a small polaron", "of": {"carrier": "hole"}, "method": {"name": "r²SCAN+rVV10 supercell at one k-point, searched from several distortions in PBEsol, with the carrier's self-interaction avoided by taking its energy from an orbital of the distorted, neutral cell and its forces from a run with a twentieth of it", "program": "VASP 6.6.1, with our DFT code for the permittivities", "known_error": "In 34 cases in oxides and halides, of which only three were free holes, it agreed with measurement on whether a carrier traps itself."}, "notes": ["A starting distortion around a single atom was calculated for Sb and In, and for no other element.", "The values leave out spin–orbit coupling.", "The remaining notes are on the crystal's structure and ground state.", "Without spin–orbit coupling, a narrow gap in r²SCAN+rVV10 of a compound of Sb, Te, Hg or Tl can be too wide as well as too narrow.", "With spin–orbit coupling a gap in r²SCAN+rVV10 is usually too narrow, so it needn't be nearer the real one than the gap without."], "structure": {"cell": {"a": 6.427}, "sites": [["In", "3c", 0, 0.5, 0.5], ["Al", "1a", 0, 0, 0], ["Sb", "4e", 0.2415, 0.2415, 0.2415]], "relaxed_in": "r²SCAN+rVV10", "starting_structure": "an ordered model of a disordered alloy, made by putting other elements into a structure from the Materials Project or the Crystallography Open Database and relaxing it with the learned potential PET-OMat"}, "values": {"trapping_energy_eV": 0.0}, "ground_state": {"method": "r²SCAN+rVV10", "program": "our DFT code", "energy_above_hull_meV_per_atom": 6, "magnetic_order": "none"}, "notes_on_the_results": {"notes": ["The supercell has 48 atoms, and its images lie 11.1 Å apart. In that cell, at one mean-value k-point, away from Γ, VASP relaxed two starting distortions with PBEsol, in which none bound the hole, and then the likeliest of them with r²SCAN+rVV10. In r²SCAN+rVV10, at that k-point, the undistorted cell's highest filled orbital is 69% on Sb and 29% on In, counting only what lies within spheres about the atoms.", "No self-trapped hole was found. From the likeliest starting structure it spread too far to count as localised in both functionals, even when the forces that it exerts on the atoms were artificially increased. So the trapping energy is given as 0. A large polaron, wider than the cell, isn't ruled out.", "The remaining notes are on the crystal's structure and ground state.", "Another structure of this formula, one built by analogy with a form of In₃GaSb₄, in space group I-42m, lies 5 meV per atom below the crystal."]}, "run_times": {"this_property": ["Our DFT code, r²SCAN single point, 2 runs (8 atoms): 11 s (32 k-points) and 18 s (128 k-points) on 4 vCPUs (Intel Xeon).", "Our DFT code, r²SCAN single point with band energies, 2 runs (8 atoms, 5×5×5 k-mesh): 15 s (bands at 14 k-points) and 20 s (bands at 36 k-points) on 4 vCPUs (Intel Xeon).", "Our DFT code, r²SCAN DFPT Γ-point phonons, permittivity and Born charges with their ground state (8 atoms, 128 k-points, 128-point k-mesh for the density and further k-points of its own for the field's response): 39 s on 16 vCPUs (AMD EPYC)."]}}